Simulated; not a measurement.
{"formula": "SrO", "space_group": "Fm-3m", "property": "the elastic constants, and the bulk, shear and Young's moduli", "method": {"name": "small strains, starting from the crystal as relaxed in r²SCAN+D3", "program": "our DFT code", "run_in": "r²SCAN+D3", "as_run": ["Our DFT code strained the relaxed crystal, in r²SCAN+D3."], "in_general": "The cell is strained slightly along each independent direction, its atoms are relaxed, and the elastic constants are read from the stresses, in the ground state's own method and magnetic order. The moduli are Hill's means for a dense polycrystal at 0 K. They say how a perfect crystal gives at first, and nothing of when it yields or breaks. Our DFT code, VASP or ABINIT gives the forces and stresses, and our own scripts fit the constants to them. Outside our DFT code they also relax the atoms, and they correct VASP's stress for its cutoff."}, "notes": ["Our DFT code strained the relaxed crystal, in r²SCAN+D3."], "values": {"bulk_modulus_in_GPa": 97, "shear_modulus_in_GPa": 61, "Young's_modulus_in_GPa": 152}, "structure": {"cell": {"a": 5.139}, "sites": [["Sr", "4a", 0, 0, 0], ["O", "4b", 0.5, 0.5, 0.5]], "relaxed_in": "r²SCAN+D3", "starting_structure": "a measured one from the Crystallography Open Database"}, "notes_on_the_results": {"notes": ["Elastic constants in GPa (atoms relaxed under strains of about 1%): C₁₁ = 193, C₁₂ = 48.6, C₄₄ = 55.3.", "A polycrystal, by Hill's mean: bulk modulus 96.6 GPa, shear modulus 61.5 GPa, Young's modulus 152 GPa, Poisson's ratio 0.24."]}, "run_times": {"this_calculation": ["Our DFT code, r²SCAN+D3 relaxation in a fixed cell for the elastic constants, 2 runs (2 atoms, 8×8×8 k-mesh, 1 step): 3 s each on 4 vCPUs (Intel Xeon)."]}}